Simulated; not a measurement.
{"formula": "ScAl3N4", "space_group": "Cm", "property": "a calculation that gave no result", "of": {"calculation": "a search for hops corrected by DFT", "settings": {"ion": "Sc", "by": "vacancy", "directions": 1}}, "method": {"name": "a search for hops corrected by DFT, for the crystal as relaxed in r²SCAN", "program": "UPET 0.3.1, and the DFT code"}, "notes": ["The remaining notes are on the crystal's structure and ground state.", "The gap in r²SCAN is typically 20 to 30% too narrow, by our tests."], "structure": {"cell": {"a": 11.564, "b": 3.205, "c": 5.596, "beta": 118.94}, "sites": [["Sc", "2a", 0, 0, 0], ["Al", "2a", 0.2402, 0, 0.8994], ["Al", "2a", 0.4946, 0, 0.4882], ["Al", "2a", 0.7479, 0, 0.4151], ["N", "2a", 0.052, 0, 0.6956], ["N", "2a", 0.3007, 0, 0.2941], ["N", "2a", 0.5628, 0, 0.2479], ["N", "2a", 0.7946, 0, 0.7943]], "relaxed_in": "r²SCAN", "starting_structure": "an ordered model of a disordered alloy, made by putting other elements into a structure from the Materials Project or the Crystallography Open Database and relaxing it with the learned potential PET-OMat"}, "ground_state": {"method": "r²SCAN", "program": "dft", "energy_above_hull_meV_per_atom": 157, "magnetic_order": "none"}, "notes_on_the_results": {"notes": ["No barrier is given for Sc by vacancies, since DFT didn't settle the vacancy in 10 steps from the learned potential's structure. The search ran in the learned potential PET-MAD, in a supercell of 64 atoms that repeats every 8.5 Å, with the crystal's lattice held. The vacancy is made by removing Sc³⁺, against a uniform background charge. A real vacancy may take a lower charge than that. As the potential relaxes it in this supercell, without DFT, the vacancy can rest in several forms. The lowest turned up only along one of the paths, and is on a single site (1 atom of Al has moved 2.3 Å). Another, which is 0.61 eV higher, is on a single site. In r²SCAN, the form that turned up along a path is the lowest, and the plain vacancy is 0.74 eV higher. As DFT relaxed the form that turned up along a path, an atom moved 0.9 Å, so its energy may be another form's. Energies are counted from the vacancy's lowest form, and the potential's values, in the same supercell, are in brackets. Those come from structures that the potential relaxed and DFT didn't. The hop calculated in r²SCAN is one of 3.21 Å along b, with its saddle at 1.87 eV (1.77). DFT's steps broke off before they had settled the lowest vacancy, so that energy is only the last step's, and is no result. The potential's own energies, on structures that it relaxed and DFT didn't, give 1.77 eV in this supercell. Taken as they stand, DFT's give a path along b at 1.87 eV. That figure comes from a run that broke down, so it is no result. The potential's own figures are also in doubt, since the vacancy's forms shift against each other by 0.35 eV between supercells of 64 and 320 atoms. Within one search, any second potential only recalculates the energies, with no atom moved, and its figures aren't given here."]}, "run_times": {"this_calculation": ["The learned potential PET-MAD, relaxations and nudged elastic bands for a vacancy's hops (63 atoms, at least 2 paths, minima and saddles relaxed again with 319 atoms): 38 min on 16 vCPUs (AMD EPYC).", "The learned potential PET-MAD, finite-difference Hessian to precondition DFT's steps, 3 runs (63 atoms): 38 to 46 s each on 4 vCPUs (Intel Xeon), summing to 2.0 min.", "r²SCAN single point, 21 runs (63 atoms, 1 k-point, charged cell): 9 to 19 s each on 4 vCPUs, summing to 4.1 min.", "Together these used 11 vCPU-hours."]}}